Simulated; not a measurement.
{"step": "Ni(EtCp)2* + H* → Ni(EtCp)* + EtCpH*", "abbreviations": {"EtCpH": "1-ethylcyclopentadiene, C7H10", "EtCp": "ethylcyclopentadienyl, C7H9"}, "face": "NiAl(110)", "about": "Part of a network of reactions for the thermal atomic layer deposition of NiAl on itself. The slab was cut from the crystal at rev-vdW-DF2's lattice (a = 2.881 Å), and is 6.2 Å thick, with its lowest 50% of atoms held and Al and Ni outermost. In rev-vdW-DF2 it had the lowest surface energy of 8 endings of 5 low-index faces that aren't polar, each in its smallest cell, at chemical potentials midway between those of the film's equilibria with its two neighbouring solids. In rev-vdW-DF2's tests of this slab with Cl, CO and an adatom, a finer k-mesh than the energies' moved an energy of adsorption by up to 0.02 eV (1.2%), a wider cell (where the site was the same) by 0.01 eV (1.1%), and more held layers by 0.04 eV (2.9%), where the percentages are of those energies' mean size.", "method": "Plane-wave PAW DFT in our DFT code. rev-vdW-DF2 made the structures and vibrations, from starts that learned potentials proposed, and r²SCAN+rVV10, optB88-vdW and RPBE are single points on those structures. optB88-vdW is close kin to rev-vdW-DF2, so their agreement shows little, and RPBE has no dispersion, so it binds large fragments too weakly. A star marks what is adsorbed. Each fragment is alone in its cell on a clean face, where a film that grows is crowded and rough. Energies are electronic, with no zero-point energy unless they say so. The slab is Al56Ni56, with its lowest 56 atoms held, in a cell of 1.64 nm² by 27.5 Å, with a dipole correction. Its k-mesh is 2×2 shifted for structures and 3×3 for energies, which are extrapolated from a Gaussian smearing of 0.2 eV. Each energy had a search for lower electronic states. rev-vdW-DF2's also tested for a magnet, and the other methods have spin only where it found one. Wavenumbers are with the slab held still, so by the reduced mass the stretch of a bond to one of its atoms is too low, by up to about half where that atom is much the lighter. Reactants and products are each at their lowest found, and apart, from runs that aren't among those timed here. For a metal complex that any cycle doses, a whole silane, H2, O2, O3 and N2O, that is only among the forms in which it lands from the gas. Atoms count as bonded within 1.22 times the sum of their covalent radii plus 0.1 Å, and hollows of different stacking aren't told apart.", "search": "The learned potential PET-MAD began 64 scans, and refined the lowest. Another learned potential climbed from 32 copies of the lowest tops. DFT tried 4 of the lowest paths, and a lower one may exist. Moves between sites and conformers are taken to be faster than the step. One calculator jumped between all these structures, which is the likely cause of any warning on its trajectory's energy.", "known_errors": ["Against 15 barriers of small molecules on Ru, Rh, Ir and NiAl, derived from measurements (three are those of functionals that match molecular beams, one of them RPBE), the mean absolute error was 0.41 eV (46% of the mean size) in rev-vdW-DF2, 0.50 (55%) in r²SCAN+rVV10, 0.35 (39%) in optB88-vdW and 0.16 (18%) in RPBE. On average rev-vdW-DF2 put the 7 from the gas 0.56 eV (77%) too low, the 5 splittings on the surface 0.29 eV (31%) too low and the 3 recombinations 0.28 eV (22%) too high. In rev-vdW-DF2, 29 differences between them of over 0.2 eV (0.87 on average) were 58% off, and 86% had the right sign. So rev-vdW-DF2 missed our pass mark (0.2 eV and 25%, with differences under 50% off and 85% right in sign). RPBE met it. Trends between faces are barely tested. No measured case had a halogen, a precursor or a large ligand, or was on Mo or a silicide.", "In all 26 whole reactions that were checked against tabulated enthalpies (of metal halides, carbonyls and RuO₄), all four methods put the way from the gaseous precursor to the film too far uphill, by a mean 1.6 to 1.9 eV a molecule (47% to 57% of the mean size). Their spread doesn't show this error, and how it's shared among the steps is unknown.", "A random 162 steps were searched again on PET-MAD alone, about three times as hard and from another seed. In rev-vdW-DF2 its top was over 0.1 eV lower (about 14% of a typical barrier) in 24, and that much higher in 11. Only 10 of the lower ones were converged saddles that lead to the products, and those were at most 0.5 eV lower.", "As a test of the program alone, VASP made r²SCAN+rVV10 single points on the same structures for 1099 steps of smaller fragments without spin. Its barriers differed from our DFT code's by a mean 0.004 eV (0.6% of their mean size), and by at most 0.03."], "outcome": "On the lowest proposed path DFT couldn't converge this step's saddle, so the barrier is only an estimate, which may be too high or too low. The top is no stationary point: DFT relaxed it with its reacting coordinates held where PET-MAD's path was highest, and with springs on any other bond within the adsorbate that was about to part. Its distances from the slab were held too, as a first relaxation slid away from that point or was otherwise unsound. ", "reaction_energy_eV": {"rev-vdW-DF2": -1.51, "r²SCAN+rVV10": -1.28, "optB88-vdW": -1.49, "RPBE": -0.84, "range": "0.67 eV, 52% of their mean size (0.23 eV without RPBE)", "signs": "agree"}, "in_rev-vdW-DF2": {"apart": {"Ni(EtCp)2*": "no bond to the slab", "H*": "H to 1 Al and 2 Ni", "Ni(EtCp)*": "Ni to 2 Al and 2 Ni", "EtCpH*": "C to 1 Ni (×2)"}, "at_the_top": {"bonds_to_the_slab_Å": {"C30–Al(s)": [2.54], "H34–Ni(s)": [1.69, 1.69]}, "own_bonds_Å": {"C2–C6": 1.53, "Ni1–C9": 2.16, "C6–C9": 1.5, "Ni1–C10": 2.12, "C9–C10": 1.43, "Ni1–C12": 2.09, "C10–C12": 1.43, "Ni1–C14": 2.11, "C12–C14": 1.43, "Ni1–C16": 2.15, "C9–C16": 1.43, "C14–C16": 1.43, "C18–C22": 1.53, "C22–C25": 1.5, "C25–C26": 1.41, "C26–C28": 1.41, "Ni1–C30": 2.12, "C28–C30": 1.43, "Ni1–C32": 2.07, "C25–C32": 1.44, "C30–C32": 1.46}, "bader_charge_e": -0.55, "bader_charges_e": {"Ni1": 0.61, "C2": 0.02, "C6": 0.05, "C9": -0.08, "C10": -0.12, "C12": -0.12, "C14": -0.11, "C16": -0.11, "C18": 0.02, "C22": 0.04, "C25": -0.04, "C26": -0.05, "C28": -0.08, "C30": -0.33, "C32": -0.24}, "work_function_eV": {"clean": 4.87, "with_it": 4.18}, "d_band_centre_of_the_bonded_atoms_when_clean_eV": -1.54, "moment_of_the_cell_μB": 1.65, "largest_move_of_a_slab_atom_Å": 0.11, "wavenumbers_cm-1": "210i 9 29 43 50 55 61 71 85 91 93 105 121 135 152 199 217 222 244 259 274 295 326 377 416 417 518 562 570 585 608 618 656 733 745 756 768 770 774 808 812 825 850 859 883 885 951 969 970 1011 1013 1021 1032 1032 1036 1044 1045 1049 1057 1144 1151 1190 1215 1218 1231 1246 1261 1290 1304 1322 1329 1344 1362 1363 1388 1391 1407 1409 1435 1438 1445 1450 1452 1459 2857 2867 2909 2910 2931 2933 2989 2994 2997 2998 3009 3031 3107 3113 3130 3132 3141 3150"}}, "notes": ["Ni(EtCp)2* is taken as it lands from the gas, with no full bond from its Ni to the slab. A form with one may be much lower, and may be the one in which it lands on another face.", "Whatever has over nine atoms other than H is in a wider cell than the rest. Each energy is taken against its own cell's clean slab."], "run_times": ["a search for a fragment's poses with the learned potential PET-MAD (145 atoms): 639 s on 16 vCPUs (AMD EPYC).", "a search for a step's saddles with the learned potential PET-MAD (146 atoms): 7,182 s on 16 vCPUs (Intel Xeon).", "rev-vdW-DF2 search for a saddle and its ends in our DFT code, with the learned potential PET-MAD choosing the steps (146 atoms): 28,957 s on 16 vCPUs (Intel Xeon).", "rev-vdW-DF2 relaxation of a slab in our DFT code (112 atoms): 39 s on 16 vCPUs (AMD EPYC).", "rev-vdW-DF2 single point on a slab in our DFT code, with a search for lower electronic states, 2 runs (112 atoms): 33 to 406 s each on 16 vCPUs (AMD EPYC).", "r²SCAN+rVV10 single point on a slab in our DFT code, with a search for lower electronic states (112 atoms): 213 s on 16 vCPUs (AMD EPYC).", "optB88-vdW single point on a slab in our DFT code, with a search for lower electronic states (112 atoms): 73 s on 16 vCPUs (AMD EPYC).", "RPBE single point on a slab in our DFT code, with a search for lower electronic states (112 atoms): 48 s on 16 vCPUs (AMD EPYC).", "searches for saddles and their ends with a learned potential, and not DFT (146 atoms): 29 s on one shared H100.", "rev-vdW-DF2 relaxation of a held top in our DFT code, with the learned potential PET-MAD choosing the steps (146 atoms): 580 s on 16 vCPUs (Intel Xeon).", "rev-vdW-DF2 single point on a slab in our DFT code, with a search for lower electronic states (146 atoms): 285 s on 32 vCPUs (AMD EPYC).", "r²SCAN+rVV10 single point on a slab in our DFT code, with a search for lower electronic states (146 atoms): 1,507 s on 32 vCPUs (Intel Xeon).", "optB88-vdW single point on a slab in our DFT code, with a search for lower electronic states (146 atoms): 680 s on 32 vCPUs (Intel Xeon).", "RPBE single point on a slab in our DFT code, with a search for lower electronic states (146 atoms): 215 s on 32 vCPUs (Intel Xeon).", "rev-vdW-DF2 force constants of an adsorbate by finite differences in our DFT code, 6 runs (146 atoms): 1,712 to 5,398 s each on 16 vCPUs (AMD EPYC, Intel Xeon)."]}